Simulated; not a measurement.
{"formula": "Li3SrFeN3", "space_group": "R-3", "property": "band gap", "method": {"name": "HSE06, without phonons or spin–orbit coupling", "program": "dft", "known_error": "In our tests HSE06 and r²SCAN disagreed on which magnets are half-metals, as on Co₂MnSi and Co₂FeSi, and we have no test of one spin's gap against measurement."}, "notes": ["HSE06 exaggerates a metal's splitting of the spins, and can make a half-metal of one that really has no such gap, or no moments.", "The calculation keeps the crystal's symmetry, so it could miss a gap that needs orbitals or charges to order, or atoms to pair.", "The remaining notes are on the crystal's structure and ground state.", "r²SCAN can give a metal moments that are too large, or that the real one lacks, and can choose the wrong order."], "caution": "The crystal's structure or ground state is in some doubt; see the notes after the results.", "structure": {"cell": {"a": 5.816, "c": 19.069}, "sites": [["Li", "18f", 0.0245, 0.3918, 0.3688], ["Sr", "6c", 0, 0, 0.1628], ["Fe", "6c", 0, 0, 0.4301], ["N", "18f", 0.0056, 0.2979, 0.5908]], "relaxed_in": "r²SCAN", "starting_structure": "a calculated one, made by putting other elements into a structure from the Materials Project or the Crystallography Open Database and relaxing it with the learned potential PET-OMat"}, "values": {"band_gap_eV": 0.0, "gap_of_one_spin_eV": 3.08}, "ground_state": {"method": "r²SCAN", "program": "dft", "energy_above_hull_meV_per_atom": 4, "band_gap_eV": 0.0, "magnetic_order": "ferromagnetic"}, "notes_on_the_results": {"notes": ["It is a half-metal in HSE06: the minority spin has a gap of 3.08 eV, with the Fermi level about 2.1 eV above the gap's lower edge.", "In r²SCAN it is a half-metal too.", "The remaining notes are on the crystal's structure and ground state.", "Without a U, r²SCAN may turn an insulating nitride with moments into a metal: in our tests HSE06 opened a gap of over 0.3 eV in 12 of 40 such metals."]}, "run_times": {"this_property": ["HSE06 single point with band energies, 2 runs (16 atoms, 98 k-points, bands at 5 k-points, spin-polarised): 34 to 67 s each on 16 vCPUs.", "PBEsol+U single point, 6 runs (16 atoms, 16 k-points, spin-polarised): 6 to 13 s each on 4 vCPUs, summing to 62 s.", "PBEsol+U search for the lowest filling of the orbitals (16 atoms, 16 k-points, spin-polarised, light settings): 4 s on 4 vCPUs (AMD EPYC).", "Together these used 31 vCPU-minutes."]}}